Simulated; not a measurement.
{"formula": "Ba2Cu2TeSeF2", "space_group": "P4mm", "property": "spin–orbit splittings at the band edges", "method": {"name": "r²SCAN with spin–orbit coupling", "program": "dft", "known_error": "In our tests on 11 semiconductors with no atom heavier than tellurium, r²SCAN's split-off energies were typically 5% under the measured ones (in Carrier and Wei, arXiv:cond-mat/0403409), while its gaps are usually too narrow, and its spin splittings have had only one test against measurement (Sakano et al., arXiv:1205.3005)."}, "notes": ["The bands, and so the gap, were made self-consistent with spin–orbit coupling, with no atom moved.", "The remaining notes are on the crystal's structure and ground state.", "r²SCAN puts Cu's and Ag's filled d levels too high, so such a compound's gap is typically 0.6 to 1.1 eV too narrow, and can close.", "With spin–orbit coupling a gap in r²SCAN is usually too narrow, so it needn't be nearer the real one than the gap without."], "values": {"r²SCAN_gap_without_the_coupling_eV": 1.48, "r²SCAN_gap_with_the_coupling_eV": 1.37, "valence_top_at": "Γ", "conduction_bottom_at": "Γ", "valence_spin_splitting_meV": 0, "valence_spin_splitting_coefficient_α_eV_Å": 0.05, "conduction_spin_splitting_meV": 0, "conduction_spin_splitting_coefficient_α_eV_Å": "under 0.05"}, "structure": {"cell": {"a": 4.319, "c": 9.325}, "sites": [["Ba", "1a", 0, 0, 0], ["Ba", "1b", 0.5, 0.5, 0.3269], ["Cu", "2c", 0.5, 0, 0.6851], ["Te", "1a", 0, 0, 0.5212], ["Se", "1b", 0.5, 0.5, 0.8331], ["F", "2c", 0.5, 0, 0.1657]], "relaxed_in": "r²SCAN", "starting_structure": "a calculated one from the Open Quantum Materials Database"}, "ground_state": {"method": "r²SCAN", "program": "dft", "energy_above_hull_meV_per_atom": 7, "magnetic_order": "none"}, "notes_on_the_results": {"notes": ["Without the coupling, neither edge is a threefold level that lies clear of the other bands, so no split-off energy is given.", "Spins at the valence edge: the band's two branches lie within 1 meV of each other. Near Γ they part by 2αk, with a linear coefficient α of 0.05 eV Å across [0 0 1] and next to nothing along it. The two branches carry next to no spin.", "Spins at the conduction edge: the band's two branches lie within 1 meV of each other. Near Γ they have no splitting that is linear in k, or one with a coefficient under 0.05 eV Å. The fit gives about 0.007, which is too small to be resolved here."]}, "run_times": {"this_property": ["r²SCAN+SOC single point with band energies (8 atoms, 64 k-points, with a search for the band edges over many further k-points): 34 s on 16 vCPUs (AMD EPYC)."]}}